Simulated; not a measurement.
{"formula": "InGa3N4", "space_group": "Cm", "property": "infrared spectrum", "method": {"name": "r²SCAN, from the harmonic vibrations at Γ and the Born charges", "program": "dft", "known_error": "In our tests of r²SCAN on 200 measured infrared and Raman lines of 41 crystals, half of the frequencies were within 1.6% and nine in ten within 7%, soft ones worst, but no intensity was compared with a measurement."}, "notes": ["By symmetry, the optical modes are 14A′ + 7A″, seen in both Raman and infrared spectra.", "The lines are at their harmonic, transverse frequencies. Stability away from Γ wasn't calculated. Intensities are areas, averaged over directions and for a mole of the formula as it's written. A relative one has the largest as 100. Brackets give the direction of the field that is absorbed. Only the main shares of the kinetic energy are given. A line with no motion named may still stretch bonds.", "The remaining notes are on the crystal's structure and ground state.", "The gap in r²SCAN is typically 20 to 30% too narrow, by our tests."], "values": {"infrared_active_lines": 21, "strongest_line_cm-1": 502, "its_intensity_km_per_mol": 2160, "total_intensity_km_per_mol": 7436, "highest_polar_longitudinal_frequency_cm-1": 715, "lines": [{"frequency_cm-1": 109, "symmetry": "A″ (∥ b)", "relative_intensity": 0, "raman_active": true, "kinetic_energy": "In 55%, Ga 35%"}, {"frequency_cm-1": 120, "symmetry": "A′ (⊥ b)", "relative_intensity": 0, "raman_active": true, "kinetic_energy": "Ga 53%, In 37%"}, {"frequency_cm-1": 136, "symmetry": "A′ (⊥ b)", "relative_intensity": 0, "raman_active": true, "kinetic_energy": "Ga 51%, In 41%"}, {"frequency_cm-1": 155, "symmetry": "A″ (∥ b)", "relative_intensity": 0, "raman_active": true, "kinetic_energy": "Ga 85%"}, {"frequency_cm-1": 167, "symmetry": "A′ (⊥ b)", "relative_intensity": 0, "raman_active": true, "kinetic_energy": "Ga 88%"}, {"frequency_cm-1": 170, "symmetry": "A″ (∥ b)", "relative_intensity": 0, "raman_active": true, "kinetic_energy": "Ga 92%"}, {"frequency_cm-1": 302, "symmetry": "A′ (⊥ b)", "relative_intensity": 0, "raman_active": true, "kinetic_energy": "Ga 76%, In 22%"}, {"frequency_cm-1": 306, "symmetry": "A′ (⊥ b)", "relative_intensity": 0, "raman_active": true, "kinetic_energy": "Ga 83%, In 16%"}, {"frequency_cm-1": 316, "symmetry": "A′ (⊥ b)", "relative_intensity": 0, "raman_active": true, "kinetic_energy": "Ga 88%"}, {"frequency_cm-1": 490, "symmetry": "A′ (⊥ b)", "relative_intensity": 69, "raman_active": true, "kinetic_energy": "N 85%", "motion": "stretches Ga–N"}, {"frequency_cm-1": 497, "symmetry": "A″ (∥ b)", "relative_intensity": 56, "raman_active": true, "kinetic_energy": "N 87%", "motion": "stretches Ga–N"}, {"frequency_cm-1": 502, "symmetry": "A′ (⊥ b)", "relative_intensity": 100, "raman_active": true, "kinetic_energy": "N 85%", "motion": "stretches Ga–N"}, {"frequency_cm-1": 538, "symmetry": "A″ (∥ b)", "relative_intensity": 50, "raman_active": true, "kinetic_energy": "N 89%", "motion": "stretches Ga–N"}, {"frequency_cm-1": 548, "symmetry": "A″ (∥ b)", "relative_intensity": 4, "raman_active": true, "kinetic_energy": "N 90%", "motion": "stretches Ga–N"}, {"frequency_cm-1": 561, "symmetry": "A′ (⊥ b)", "relative_intensity": 45, "raman_active": true, "kinetic_energy": "N 89%"}, {"frequency_cm-1": 567, "symmetry": "A′ (⊥ b)", "relative_intensity": 8, "raman_active": true, "kinetic_energy": "N 93%", "motion": "stretches Ga–N"}, {"frequency_cm-1": 582, "symmetry": "A′ (⊥ b)", "relative_intensity": 4, "raman_active": true, "kinetic_energy": "N 92%", "motion": "stretches Ga–N"}, {"frequency_cm-1": 583, "symmetry": "A″ (∥ b)", "relative_intensity": 1, "raman_active": true, "kinetic_energy": "N 93%"}, {"frequency_cm-1": 642, "symmetry": "A′ (⊥ b)", "relative_intensity": 0, "raman_active": true, "kinetic_energy": "N 98%", "motion": "stretches Ga–N"}, {"frequency_cm-1": 676, "symmetry": "A′ (⊥ b)", "relative_intensity": 5, "raman_active": true, "kinetic_energy": "N 98%", "motion": "stretches Ga–N"}, {"frequency_cm-1": 683, "symmetry": "A′ (⊥ b)", "relative_intensity": 0, "raman_active": true, "kinetic_energy": "N 99%"}]}, "structure": {"cell": {"a": 12.063, "b": 3.266, "c": 5.681, "beta": 117.8}, "sites": [["In", "2a", 0, 0, 0], ["Ga", "2a", 0.2459, 0, 0.5812], ["Ga", "2a", 0.4981, 0, 0.5038], ["Ga", "2a", 0.7542, 0, 0.0913], ["N", "2a", 0.1994, 0, 0.1997], ["N", "2a", 0.4265, 0, 0.7427], ["N", "2a", 0.6864, 0, 0.6925], ["N", "2a", 0.9374, 0, 0.2919]], "relaxed_in": "r²SCAN", "starting_structure": "an ordered model of a disordered alloy, made by putting other elements into a structure from the Materials Project or the Crystallography Open Database and relaxing it with the learned potential PET-OMat"}, "ground_state": {"method": "r²SCAN", "program": "dft", "energy_above_hull_meV_per_atom": 55, "magnetic_order": "none"}, "notes_on_the_results": {"notes": ["The Born charges, as means over directions and each element's atoms, are 2.78 for In, 2.73 for Ga and −2.74 for N."]}, "run_times": {"this_property": ["r²SCAN DFPT Γ-point phonons, permittivity and Born charges with their ground state (8 atoms, 240 k-points, 1,080-point k-mesh for the density and further k-points of its own for the field's response): 61 s on 16 vCPUs (AMD EPYC)."]}}